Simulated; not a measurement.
{"material": "MoNi₄ on SiGe(110)", "family": "metallic compounds on silicon and germanium", "design": {"semiconductor": "SiGe", "face": "(110)", "contact": "MoNi4"}, "name": "MoNi₄ on SiGe(110)", "semiconductor": "SiGe", "semiconductor_face": "(110)", "contact": "MoNi4", "contact_structure": "relaxed from COD 1523776", "contact_space_group": "I4/m", "spin": "none, so any magnetic order is left out", "terminating_element": null, "segregated_element": null, "method": "Periodic cells of alternating semiconductor and contact, each with two interfaces and its own orientation of the contact, which takes the strain. The learned potential PET-MAD chose each cell's endings and arrangement. Our DFT code then relaxed all but the semiconductor's middle in r²SCAN (PAW, 480 eV). A barrier joins r²SCAN's Fermi level to the bulk's HSE06 band edges through the electrostatic potential in that middle, with spin–orbit coupling in the valence edge. It and the interface energy are means of the cell's two interfaces. The interface energy is against the bulk semiconductor and the strained contact, whose strain energy is the learned potential's, at the chemical potentials given, which are in the middle of any range that is left free, and against the pure element for any added atoms. That with no reservoir has each cell at the potentials that favour it least, of those that the two crystals allow. A relaxation has settled once its forces are under 0.12 eV/Å and the next step promises under 0.03 eV, or once they are under 0.35 eV/Å and two steps have gained under 0.03 eV.", "check_against_measurements": {"summary": "This method failed its comparison with measurements on such contacts. Against published barriers of 12 compound contacts on Si and Ge, half of them sputtered nitrides and most with one reading, it was 0.30 eV off (root mean square). The difference between two contacts was 0.36 eV off, which is worse than the 0.26 eV of predicting none, and had the right sign in only 7 of 18 pairs that differ by 0.2 eV or more. Three of the nitrides, including the worst miss, had an amorphous layer at the interface, which the calculation lacks, but it fails without them too. SiGe and interface energies are unchecked. So these values are this method's, and aren't known to be a real contact's.", "properties": {}}, "notes": ["every interface is clean and at 0 K; the search lets the outer 3 to 4 Å of each crystal mix, which for a reactive metal can take up most or all of the contact, as that may be only 11 Å thick", "the search is short and can miss the lowest arrangement, and the barriers have no image lowering or band bending", "the k-mesh is shifted to leave out the zone's centre, so states at a band's very edge aren't sampled; a negative barrier means that the Fermi level lies in the band, and its size is rough", "VASP supplied the band edges' small steps from the k-mesh to the true extrema, and the spin–orbit shift", "SiGe is an ordered crystal, which stands for the alloy with equal parts"], "caution": "Some of these results are doubtful; see the notes after them.", "electron_barrier_eV": 0.54, "hole_barrier_eV": 0.49, "hse06_band_gap_eV": 1.03, "interface_energy_J_per_m2": -0.78, "interface_energy_with_no_reservoir_J_per_m2": -0.73, "values_are": "means over the cells", "cells_without_a_result": 0, "barrier_standard_error_eV": 0.16, "barrier_standard_error_is": "from the difference between a cell's two interfaces", "chemical_potentials_against_the_elements_eV": {"Si": 0.01, "Ge": 0.01, "Mo": -0.12, "Ni": -0.02}, "cells": [{"contact_face": "(110)", "contact_strains_percent": [4.9, -2.2], "area_angstrom2": 43.5, "formula": "Ge26Mo10Ni49Si28", "electron_barrier_eV": 0.54, "hole_barrier_eV": 0.49, "interface_energy_J_per_m2": -0.78, "rough_electron_barriers_at_the_semiconductors_upper_and_lower_faces_from_the_field_in_its_middle_eV": [0.71, 0.38], "depth_of_the_deepest_atom_whose_bonding_differs_from_the_bulks_angstrom": 4.1, "k_mesh": [4, 4, 1], "largest_force_eV_per_angstrom": 0.222, "relaxation_settled": true, "thickest_mixed_layer_angstrom": 3.6, "contact_atoms": 59, "contact_atoms_over_3.6_angstrom_from_the_semiconductors": 26, "structure_from_the_learned_potential": {"lattice_angstrom": [[3.921, 5.545, 0.0], [-3.921, 5.545, 0.0], [2.321, 0.357, 39.573]], "species": ["Mo", "Mo", "Mo", "Ni", "Ni", "Ni", "Ni", "Ni", "Ni", "Si", "Ni", "Ni", "Si", "Ge", "Ni", "Ni", "Ni", "Ge", "Ni", "Ge", "Ni", "Si", "Mo", "Si", "Ge", "Ge", "Ge", "Si", "Si", "Si", "Si", "Ge", "Ge", "Si", "Si", "Ge", "Ge", "Si", "Si", "Ge", "Ge", "Si", "Si", "Ge", "Ge", "Si", "Si", "Ge", "Ge", "Si", "Si", "Ge", "Ge", "Si", "Si", "Ge", "Ge", "Si", "Si", "Ge", "Ge", "Si", "Si", "Ge", "Ge", "Ni", "Ge", "Ni", "Ge", "Ni", "Ni", "Si", "Si", "Si", "Ni", "Ni", "Si", "Ni", "Ni", "Ni", "Ni", "Ni", "Ni", "Mo", "Mo", "Mo", "Ni", "Ni", "Ni", "Ni", "Ni", "Ni", "Ni", "Ni", "Ni", "Ni", "Ni", "Ni", "Mo", "Mo", "Mo", "Ni", "Ni", "Ni", "Ni", "Ni", "Ni", "Ni", "Ni", "Ni", "Ni", "Ni", "Ni"], "cartesian_positions_angstrom": [[-0.331, 3.216, -17.762], [-0.288, 6.89, -17.609], [-0.284, 10.613, -17.606], [1.3, 8.778, -16.828], [1.269, 5.061, -16.78], [-2.585, 6.848, -16.764], [-1.034, 8.774, -15.958], [-1.062, 1.408, -16.004], [-1.011, 4.985, -15.785], [0.642, 3.084, -15.518], [0.512, 6.982, -15.239], [-3.413, 5.09, -15.184], [-1.999, 3.152, -14.616], [2.055, 5.091, -14.531], [-1.98, 7.1, -14.224], [-0.206, 8.79, -13.495], [0.206, 3.256, -13.34], [-0.029, 0.884, -13.15], [-1.951, 4.851, -13.152], [-0.039, 6.383, -13.059], [2.015, 8.033, -12.098], [-1.935, 8.248, -12.008], [1.944, 5.191, -11.907], [-0.54, 4.222, -11.511], [0.486, 9.634, -11.455], [1.977, 7.092, -9.979], [-1.936, 6.98, -9.907], [0.036, 5.558, -9.741], [-0.014, 11.147, -9.721], [-1.952, 8.319, -7.898], [1.957, 8.321, -7.889], [0.015, 4.154, -7.811], [-0.005, 9.712, -7.807], [-3.914, 5.555, -5.864], [-0.003, 5.55, -5.87], [-1.956, 6.945, -5.906], [1.962, 6.934, -5.905], [-1.96, 8.317, -3.921], [-1.96, 2.772, -3.921], [0.0, 9.703, -3.921], [0.0, 4.158, -3.921], [0.0, 0.0, -1.96], [0.0, 5.545, -1.96], [-1.96, 6.931, -1.96], [1.96, 6.931, -1.96], [-1.96, 8.317, 0.0], [-1.96, 2.772, 0.0], [0.0, 9.703, 0.0], [0.0, 4.158, 0.0], [-3.921, 5.545, 1.96], [0.0, 5.545, 1.96], [-1.96, 6.931, 1.96], [1.96, 6.931, 1.96], [1.96, 2.772, 3.921], [-1.96, 2.772, 3.921], [0.0, 9.703, 3.921], [0.0, 4.158, 3.921], [-3.858, 5.584, 5.878], [0.138, 5.343, 6.079], [-1.891, 6.963, 5.901], [1.979, 6.898, 5.842], [1.31, 3.316, 7.315], [-2.025, 2.744, 7.807], [-0.034, 9.793, 7.888], [-0.534, 5.029, 8.607], [2.001, 4.099, 9.315], [1.795, 6.532, 9.401], [-0.086, 2.716, 9.075], [-1.997, 7.13, 9.748], [3.933, 5.576, 9.888], [1.75, 9.274, 10.091], [0.179, 5.321, 11.108], [-0.408, 9.017, 11.068], [-0.529, 1.889, 11.228], [1.225, 3.405, 11.585], [1.166, 7.335, 11.61], [-2.687, 5.352, 11.804], [-1.145, 7.052, 12.236], [-1.098, 3.725, 12.434], [2.814, 5.394, 12.28], [0.505, 1.688, 13.26], [0.473, 9.112, 13.248], [0.525, 5.434, 13.31], [2.062, 3.538, 14.036], [2.076, 7.284, 14.059], [-1.843, 5.426, 14.212], [3.608, 5.407, 14.793], [-0.279, 7.278, 14.809], [-0.272, 3.569, 14.834], [1.29, 5.418, 15.632], [1.28, 1.735, 15.649], [1.284, 9.097, 15.649], [-1.068, 9.114, 16.401], [-1.036, 5.42, 16.473], [2.853, 7.261, 16.401], [0.481, 3.566, 17.189], [0.489, 10.954, 17.188], [0.487, 7.272, 17.209], [-1.863, 7.264, 18.014], [-1.862, 3.562, 18.029], [2.055, 5.422, 17.987], [-0.298, 9.115, 18.82], [-0.289, 5.421, 18.835], [-0.299, 1.712, 18.797], [1.228, 3.567, 19.536], [-2.668, 5.409, 19.601], [1.256, 7.27, 19.609], [-1.086, 7.254, 20.385], [-1.095, 3.566, 20.395], [2.826, 5.428, 20.37], [0.458, 1.701, 21.162], [0.473, 9.11, 21.216], [0.469, 5.429, 21.211]]}, "structure_relaxed_in_r2scan": {"lattice_angstrom": [[3.921, 5.545, 0.0], [-3.921, 5.545, 0.0], [2.372, 0.322, 39.552]], "species": ["Mo", "Mo", "Mo", "Ni", "Ni", "Ni", "Ni", "Ni", "Ni", "Si", "Ni", "Ni", "Si", "Ge", "Ni", "Ni", "Ni", "Ge", "Ni", "Ge", "Ni", "Si", "Mo", "Si", "Ge", "Ge", "Ge", "Si", "Si", "Si", "Si", "Ge", "Ge", "Si", "Si", "Ge", "Ge", "Si", "Si", "Ge", "Ge", "Si", "Si", "Ge", "Ge", "Si", "Si", "Ge", "Ge", "Si", "Si", "Ge", "Ge", "Si", "Si", "Ge", "Ge", "Si", "Si", "Ge", "Ge", "Si", "Si", "Ge", "Ge", "Ni", "Ge", "Ni", "Ge", "Ni", "Ni", "Si", "Si", "Si", "Ni", "Ni", "Si", "Ni", "Ni", "Ni", "Ni", "Ni", "Ni", "Mo", "Mo", "Mo", "Ni", "Ni", "Ni", "Ni", "Ni", "Ni", "Ni", "Ni", "Ni", "Ni", "Ni", "Ni", "Mo", "Mo", "Mo", "Ni", "Ni", "Ni", "Ni", "Ni", "Ni", "Ni", "Ni", "Ni", "Ni", "Ni", "Ni"], "cartesian_positions_angstrom": [[-0.36, 3.225, -17.761], [-0.313, 6.902, -17.585], [-0.31, 10.616, -17.604], [1.272, 8.788, -16.799], [1.243, 5.05, -16.751], [-2.634, 6.877, -16.751], [-1.06, 8.79, -15.924], [-1.097, 1.427, -15.983], [-1.053, 5.014, -15.787], [0.605, 3.102, -15.494], [0.486, 7.013, -15.191], [-3.452, 5.09, -15.151], [-2.006, 3.167, -14.606], [2.024, 5.123, -14.49], [-2.006, 7.105, -14.202], [-0.237, 8.773, -13.455], [0.25, 3.312, -13.311], [-0.052, 0.926, -13.166], [-1.879, 4.873, -13.175], [-0.012, 6.393, -13.038], [2.047, 8.098, -12.068], [-1.938, 8.275, -11.975], [1.995, 5.245, -11.849], [-0.509, 4.283, -11.499], [0.534, 9.723, -11.497], [1.928, 7.121, -9.962], [-1.984, 7.004, -9.889], [0.015, 5.579, -9.693], [-0.054, 11.132, -9.705], [-1.962, 8.326, -7.869], [1.964, 8.31, -7.852], [0.004, 4.156, -7.784], [-0.001, 9.698, -7.798], [-3.91, 5.543, -5.861], [-0.008, 5.549, -5.855], [-1.961, 6.946, -5.896], [1.963, 6.92, -5.891], [-1.96, 8.317, -3.921], [-1.96, 2.772, -3.921], [0.0, 9.703, -3.921], [0.0, 4.158, -3.921], [0.0, 0.0, -1.96], [0.0, 5.545, -1.96], [-1.96, 6.931, -1.96], [1.96, 6.931, -1.96], [-1.96, 8.317, 0.0], [-1.96, 2.772, 0.0], [0.0, 9.703, 0.0], [0.0, 4.158, 0.0], [-3.921, 5.545, 1.96], [0.0, 5.545, 1.96], [-1.96, 6.931, 1.96], [1.96, 6.931, 1.96], [1.96, 2.772, 3.921], [-1.96, 2.772, 3.921], [0.0, 9.703, 3.921], [0.0, 4.158, 3.921], [-3.946, 5.518, 5.901], [-0.043, 5.586, 5.864], [-2.016, 6.954, 5.883], [1.955, 6.915, 5.832], [1.962, 2.499, 8.031], [-1.956, 2.845, 7.705], [-0.08, 9.706, 7.92], [-0.2, 4.585, 8.056], [1.8, 4.358, 9.364], [1.939, 6.682, 9.362], [-0.013, 2.576, 9.186], [-1.675, 6.182, 9.551], [3.942, 5.488, 9.888], [1.634, 9.18, 9.985], [0.496, 5.29, 11.084], [-0.457, 8.923, 11.071], [-0.43, 1.824, 11.294], [1.29, 3.303, 11.632], [1.246, 7.36, 11.638], [-2.762, 5.245, 11.833], [-1.096, 6.797, 11.924], [-1.045, 3.799, 12.312], [2.817, 5.338, 12.263], [0.61, 1.623, 13.276], [0.528, 9.071, 13.255], [0.569, 5.429, 13.316], [2.118, 3.501, 14.066], [2.137, 7.259, 14.074], [-1.775, 5.385, 14.222], [3.665, 5.371, 14.78], [-0.226, 7.253, 14.791], [-0.214, 3.523, 14.805], [1.37, 5.38, 15.61], [1.351, 1.689, 15.644], [1.354, 9.076, 15.636], [-1.023, 9.076, 16.426], [-0.977, 5.387, 16.477], [2.897, 7.23, 16.418], [0.529, 3.532, 17.183], [0.539, 10.926, 17.183], [0.538, 7.244, 17.203], [-1.825, 7.226, 18.021], [-1.821, 3.539, 18.03], [2.091, 5.394, 17.995], [-0.274, 9.084, 18.832], [-0.262, 5.393, 18.852], [-0.274, 1.68, 18.806], [1.256, 3.536, 19.534], [-2.643, 5.38, 19.596], [1.287, 7.242, 19.604], [-1.064, 7.223, 20.4], [-1.077, 3.54, 20.412], [2.84, 5.402, 20.388], [0.489, 1.668, 21.175], [0.511, 9.078, 21.239], [0.505, 5.412, 21.235]]}}], "notes_on_the_results": {"notes": ["in its cell the two crystals have mixed, so the interface isn't abrupt: the barrier there is that of the mixed layer found, and not of the contact's own crystal and face, and the interface energy includes the heat of that reaction, as far as this thin cell and short search let it go", "the search could add or remove atoms at the chemical potentials given, as if from a reservoir, and the interface energy includes what that gained; had the two crystals been their only source, with pure elements left over, the same cells would give −0.73 J/m², or less if those elements reacted in turn"]}, "run_times": ["structure search with the learned potential PET-MAD, 8 runs (113 to 284 atoms): 393 to 1,539 s each on 16 vCPUs (AMD EPYC, Intel Xeon).", "r²SCAN relaxation in our DFT code (113 atoms): 234 s on 16 vCPUs (AMD EPYC).", "r²SCAN single point in our DFT code (113 atoms): 469 s on 16 vCPUs (AMD EPYC)."]}